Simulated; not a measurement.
{"formula": "Ba2MnMoO6", "space_group": "Fm-3m", "property": "lattice thermal conductivity", "of": {"temperature_K": 300}, "method": {"name": "the phonons' Boltzmann equation with three-phonon, four-phonon and isotope scattering but none by spins, and wave-like tunnelling between branches, on forces from r²SCAN+U", "program": "The DFT code, phono3py 4.13 and FourPhonon 1.3, with our own scripts for the force constants", "known_error": "In our test of r²SCAN near 300 K on 44 crystals that are bonded in three dimensions, it lay typically 13% above single crystals' measured values and 50% above polycrystals', and one in ten was off by a factor of 2. None of those was a metal or a magnet, or held hydrogen."}, "notes": ["The conductivity is a mean over directions, for the perfect lattice as it is at 0 K, whether or not that survives to this temperature.", "The force constants were fitted to the forces in 26 randomly displaced supercells, with Born charges found by perturbation theory with PBEsol+U, on the crystal as relaxed in that, with a U of 3.9 eV on Mn and 4.38 eV on Mo.", "The strongest bonds set the cubic forces' share, which says little of a loosely held atom.", "The carriers' medians are weighted by the heat that each mode carries, and that of the free path needn't be the product of the other two. These medians follow whichever modes still carry the heat, so more scattering can raise them.", "Branches are counted from the lowest at each wavevector.", "The phonons' mesh has 729 wavevectors, and a listed mode's share of the heat is that of all its equivalent wavevectors together. The modes nearest Γ also stand for the longer waves that the mesh misses, so their shares, and those of the lowest frequencies, depend on the mesh.", "Tunnelling between branches is in the conductivity, and is left out of the shares of the heat and of the medians.", "The grains' walls are taken to scatter every phonon.", "The heat capacity and the diffusivity too are the vibrations' alone.", "Wavevectors q are in the reciprocal axes of the conventional cell.", "The remaining notes are on the crystal's structure and ground state.", "In our tests on oxides of divalent Mn or Ni, the gap in r²SCAN with a U was mostly too narrow, by up to 1.8 eV.", "r²SCAN+U can choose the wrong magnetic order, or give one to a crystal that really has none."], "values": {"conductivity_W_per_m_K": 3.6, "isotopically_pure_conductivity_W_per_m_K": 3.7, "conductivity_in_100_nm_grains_W_per_m_K": 2.9, "frequency_below_which_heat_is_carried_in_100_nm_grains_cm-1": {"50%": 93, "90%": 232}, "percent_of_heat_by_the_lowest_three_branches_in_100_nm_grains": 49, "lattice_thermal_diffusivity_mm2_per_s": 1.5, "isochoric_heat_capacity_MJ_per_m3_K": 2.48, "heat_carriers": {"median_free_path_nm": 9.2, "median_speed_km_per_s": 2.7, "median_lifetime_ps": 4.4, "percent_of_heat_capacity_that_carries_half_the_heat": 1.6}, "frequency_below_which_heat_is_carried_cm-1": {"50%": 76, "90%": 210}, "percent_of_heat_by_frequency_cm-1": {"0 to 50": 33, "50 to 100": 29, "100 to 150": 14, "150 to 200": 13, "200 to 250": 5, "250 to 300": 1, "300 to 350": 1, "over 350": 5}, "percent_of_heat_by_branch": {"1": 15, "2": 17, "3": 27, "4": 2, "5": 2, "6": 2, "7 to 30": 35}, "modes_that_carry_the_most_heat": [{"branch": 3, "at": "q = (1/9, 1/9, 1/9)", "equivalent_wavevectors": 8, "frequency_cm-1": 46, "speed_km_per_s": 5.7, "lifetime_ps": 21, "percent_of_heat": 12.6}, {"branch": 3, "at": "q = (1/3, 1/9, 1/9)", "equivalent_wavevectors": 24, "frequency_cm-1": 81, "speed_km_per_s": 4.4, "lifetime_ps": 6.2, "percent_of_heat": 4.5}, {"branch": 3, "at": "q = (2/9, 2/9, 0)", "equivalent_wavevectors": 12, "frequency_cm-1": 72, "speed_km_per_s": 4.8, "lifetime_ps": 7.8, "percent_of_heat": 3.8}, {"branch": 3, "at": "q = (2/9, 0, 0)", "equivalent_wavevectors": 6, "frequency_cm-1": 50, "speed_km_per_s": 5.3, "lifetime_ps": 9.2, "percent_of_heat": 3.3}, {"branch": 2, "at": "q = (2/9, 0, 0)", "equivalent_wavevectors": 6, "frequency_cm-1": 31, "speed_km_per_s": 3.2, "lifetime_ps": 22, "percent_of_heat": 2.9}, {"branch": 1, "at": "q = (2/9, 0, 0)", "equivalent_wavevectors": 6, "frequency_cm-1": 31, "speed_km_per_s": 3.2, "lifetime_ps": 22, "percent_of_heat": 2.9}, {"branch": 1, "at": "q = (1/9, 1/9, 1/9)", "equivalent_wavevectors": 8, "frequency_cm-1": 24, "speed_km_per_s": 3.0, "lifetime_ps": 17, "percent_of_heat": 2.8}, {"branch": 2, "at": "q = (1/9, 1/9, 1/9)", "equivalent_wavevectors": 8, "frequency_cm-1": 24, "speed_km_per_s": 3.0, "lifetime_ps": 17, "percent_of_heat": 2.8}], "heat_capacity_weighted_anharmonic_linewidth_percent_of_frequency": 2.9, "cubic_forces_at_classical_thermal_displacements_percent_of_harmonic": 17, "four_phonon_percent_of_heat_carrying_phonons_scattering": 14, "tunnelling_percent_of_conductivity": 10}, "structure": {"cell": {"a": 8.202}, "sites": [["Ba", "8c", 0.25, 0.25, 0.25], ["Mn", "4a", 0, 0, 0], ["Mo", "4b", 0.5, 0.5, 0.5], ["O", "24e", 0.2653, 0, 0]], "relaxed_in": "r²SCAN+U (U = 1.7 eV on Mn and 2.7 eV on Mo)", "starting_structure": "a measured one from the Crystallography Open Database"}, "ground_state": {"method": "r²SCAN+U", "program": "dft", "energy_above_hull_meV_per_atom": 0, "magnetic_order": "antiferromagnetic"}, "notes_on_the_results": {"notes": ["The forces are those of the antiferromagnetic state that was calculated, at 0 K. Its spins then have less symmetry than the crystal, so the fit averages the force constants over their domains, and misses the harmonic forces by 1.8%. Heat that the spins carry is left out, and so is their scattering of phonons. That scattering would lower the lattice's part, above all where the spins are disordered. In our test at 300 K, MnF₂, MnO and MnTe, and NiO and Fe₂O₃ with a U, came out at 0.7 to 1.4 times their measured conductivities, but Cr₂O₃ at 3.4 times.", "The conductivity would be 17% higher without four-phonon scattering, and unchanged in the relaxation-time approximation.", "Our own correction for the longest sound waves, which phono3py's mesh samples poorly, gives 12% of the conductivity.", "Tunnelling isn't calculated again for the mean values without four-phonon scattering, with one isotope of each element and in grains, but is held at 0.36 W/(m K).", "By the fitted force constants, the lowest optical mode at Γ is 93 cm⁻¹, with 100% of its kinetic energy on O; and the lowest mode of the waves that double the cell, at L, is 79 cm⁻¹, moving the atoms mostly across the wavevector, with 79% of its kinetic energy on Ba and 14% on Mo.", "A separate calculation of its harmonic spectrum, by frozen waves, found no imaginary mode at its own wavevectors."]}, "run_times": {"this_property": ["Drawing of randomly displaced supercells: 1 s on 4 vCPUs (AMD EPYC).", "r²SCAN+U single point, 2 runs (100 atoms, 6 k-points, spin-polarised): 4 s each on one H100 GPU.", "r²SCAN+U single point, 22 runs (spin-polarised): from 49 s (60 atoms, 2×2×2 k-mesh) to 11 min (100 atoms, 6 k-points) on 4 vCPUs, summing to 66 min.", "r²SCAN+U single point, 6 runs (spin-polarised): from 22 s (60 atoms, 12 k-points) to 2.5 min (100 atoms, 12 k-points) on 16 vCPUs, summing to 7.3 min.", "PBEsol+U single point, 2 runs (20 atoms, spin-polarised): 13 s (32 k-points) and 30 s (196 k-points) on 4 vCPUs (Intel Xeon).", "PBEsol+U relaxation (20 atoms, 32 k-points, spin-polarised, 5 steps): 10 s on 16 vCPUs (AMD EPYC).", "PBEsol+U single point with band energies (20 atoms, 196 k-points, bands at 40 k-points, spin-polarised): 15 s on 16 vCPUs (AMD EPYC).", "PBEsol+U single point with band energies, 2 runs (20 atoms, 196 k-points, spin-polarised): 26 s (bands at 18 k-points) and 1.7 min (bands at 11 k-points) on 4 vCPUs (AMD EPYC).", "PBEsol+U DFPT permittivity and Born charges with their ground state (20 atoms, 64 k-points, 128-point k-mesh for the field's response in a reduced basis, spin-polarised): 3.0 min on 16 vCPUs (Intel Xeon).", "phono3py and FourPhonon, phonon Boltzmann transport with three-phonon scattering and randomly sampled four-phonon processes, after a fit of force constants to given forces (10 atoms, 729 three-phonon q-points): 54 s on 16 vCPUs (AMD EPYC).", "Together these used 7.7 vCPU-hours and 8 s of an H100."]}}